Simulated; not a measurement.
{"formula": "TiRhIrZn", "space_group": "F-43m", "property": "Mössbauer parameters", "of": {"nucleus": "193Ir"}, "method": {"name": "r²SCAN", "program": "dft", "known_error": "In our tests its isomer shifts missed 7 measured ones by 0.12 mm/s on average, of a range of 2.5, but none was in an alloy."}, "notes": ["The parameters are for atoms at rest. They are calculated with harder PAW data than usual. Velocities are for the γ ray of 73 keV.", "The isomer shift is against Ir metal, from the density at the nucleus by a straight line that is fitted to the measured shifts of 7 sites. So few sites make the known error itself unsure, and five of them are complex ions, which we calculated in salts of our own choice.", "The values leave out spin–orbit coupling."], "values": {"sites": {"Ir": {"isomer_shift_mm_per_s": 0.21, "quadrupole_splitting_mm_per_s": 0}}}, "structure": {"cell": {"a": 6.064}, "sites": [["Ti", "4a", 0, 0, 0], ["Rh", "4c", 0.25, 0.25, 0.25], ["Ir", "4d", 0.75, 0.75, 0.75], ["Zn", "4b", 0.5, 0.5, 0.5]], "relaxed_in": "r²SCAN", "starting_structure": "a calculated one from the Open Quantum Materials Database"}, "ground_state": {"method": "r²SCAN", "program": "dft", "energy_above_hull_meV_per_atom": 0, "magnetic_order": "none"}, "notes_on_the_results": {"notes": ["By Löwdin's projections, Ir's d orbitals hold 8.20 electrons. These counts move charge from anions to cations, so they compare only between sites with like neighbours, and to about 0.03 electron."]}, "run_times": {"this_property": ["r²SCAN single point with electric field gradients, 2 runs (4 atoms, 800 eV cutoff): 59 s (19×19×19 k-mesh) and 2.2 min (26×26×26 k-mesh) on 4 vCPUs (AMD EPYC).", "r²SCAN single point (4 atoms, 16×16×16 k-mesh): 16 s on 4 vCPUs (AMD EPYC).", "Together these used 14 vCPU-minutes."]}}